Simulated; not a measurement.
{"series": "Core levels after adsorption of tBuCOOH on amorphous SiO₂", "what_changes": "how the surface is ended", "about": "These values are gathered from the members' own records, and the series may have further members that aren't given here. A pair of members is compared in the methods that have both. The methods disagree on it if two put it in opposite orders, each by more than any stated margin, and it's otherwise too close to tell if one is within that margin. Signs are counted likewise. A percentage is null where the mean size is within the margin. Agreement between methods doesn't show that they're right.", "quantities": [{"quantity": "O 1s binding energy from the clean face's vacuum level, in eV", "methods_and_checks": ["Plane-wave PAW DFT in VASP 6.6.1, as the difference of total energies with and without a core hole, corrected on a surface for the hole's periodic images. Each functional takes the same structure, which r²SCAN+rVV10 in our DFT code relaxed, mostly from a learned potential's proposal. Each element's binding energies are tied to one measured line, so the functionals' agreement on their size shows little, and it's their changes between members that test them. The runs have a frozen core, and on our test molecules r²SCAN's 2p shifts of Al, Si, P and S were on average 6 to 7% larger than all-electron PySCF's, by up to 0.6 eV, and some metals' were off by as large a share or more. A small shift whose initial- and final-state parts nearly cancel can be off by a larger one. A member with unlike atoms of an element gives the sort that its note names. Unless the quantity names an element, that atom can be of another element from one member to the next, as the one that binds comes first. Outside metals each face has its own zero, its vacuum level, so a change of binding energy between faces includes that of their potentials, and spectra wouldn't show it as it stands. Members can differ in their site and coverage, and their own records have the known errors."], "members": [{"member": "amorphous SiO₂ with 4.1 OH per nm²", "note": "1s of O in tBuCOOH (which has no bond to the surface), bonded to H and C; its sort is unchecked against measurements", "r²SCAN": 539.46, "HSE06": 539.48, "PBEsol": 539.4}, {"member": "dried amorphous SiO₂, with strained, exposed Si and 1.4 free OH per nm²", "note": "1s of O in tBuCOOH, bonded to C, and to Si of the surface; its sort is unchecked against measurements", "r²SCAN": 539.74, "HSE06": 539.75, "PBEsol": 539.72}]}, {"quantity": "shift from free tBuCOOH's O bonded to H and C, in eV", "methods_and_checks": ["Plane-wave PAW DFT in VASP 6.6.1, as the difference of total energies with and without a core hole, corrected on a surface for the hole's periodic images. Each functional takes the same structure, which r²SCAN+rVV10 in our DFT code relaxed, mostly from a learned potential's proposal. Each element's binding energies are tied to one measured line, so the functionals' agreement on their size shows little, and it's their changes between members that test them. The runs have a frozen core, and on our test molecules r²SCAN's 2p shifts of Al, Si, P and S were on average 6 to 7% larger than all-electron PySCF's, by up to 0.6 eV, and some metals' were off by as large a share or more. A small shift whose initial- and final-state parts nearly cancel can be off by a larger one. A member with unlike atoms of an element gives the sort that its note names. Unless the quantity names an element, that atom can be of another element from one member to the next, as the one that binds comes first. Outside metals each face has its own zero, its vacuum level, so a change of binding energy between faces includes that of their potentials, and spectra wouldn't show it as it stands. Members can differ in their site and coverage, and their own records have the known errors."], "members": [{"member": "amorphous SiO₂ with 4.1 OH per nm²", "note": "1s of O in tBuCOOH (which has no bond to the surface), bonded to H and C; counted from free tBuCOOH's O bonded to H and C; its sort is unchecked against measurements", "r²SCAN": -0.36, "HSE06": -0.36, "PBEsol": -0.43}, {"member": "dried amorphous SiO₂, with strained, exposed Si and 1.4 free OH per nm²", "note": "1s of O in tBuCOOH, bonded to H and C; counted from free tBuCOOH's O bonded to H and C; its sort is unchecked against measurements", "r²SCAN": 0.14, "HSE06": 0.15, "PBEsol": 0.07}], "agreement": {"margin": 0.1, "all methods": {"on_each_member's_sign": {"agree": 1, "disagree": 0, "too_close_to_tell": 1}, "on_each_pair's_order": {"agree": 1, "disagree": 0}}, "HSE06 against r²SCAN": {"on_each_member's_sign": {"agree": 2, "disagree": 0}, "on_each_pair's_order": {"agree": 1, "disagree": 0}, "mean_difference": 0.005, "mean_absolute_difference_as_percent_of_the_mean_size": 2.0, "mean_absolute_difference_in_changes_between_members_as_percent_of_their_mean_size": 2.0}, "PBEsol against r²SCAN": {"on_each_member's_sign": {"agree": 1, "disagree": 0, "too_close_to_tell": 1}, "on_each_pair's_order": {"agree": 1, "disagree": 0}, "mean_difference": -0.07, "mean_absolute_difference_as_percent_of_the_mean_size": 28.0, "mean_absolute_difference_in_changes_between_members_as_percent_of_their_mean_size": 0.0}}}, {"quantity": "C 1s binding energy from the clean face's vacuum level, in eV", "methods_and_checks": ["Plane-wave PAW DFT in VASP 6.6.1, as the difference of total energies with and without a core hole, corrected on a surface for the hole's periodic images. Each functional takes the same structure, which r²SCAN+rVV10 in our DFT code relaxed, mostly from a learned potential's proposal. Each element's binding energies are tied to one measured line, so the functionals' agreement on their size shows little, and it's their changes between members that test them. The runs have a frozen core, and on our test molecules r²SCAN's 2p shifts of Al, Si, P and S were on average 6 to 7% larger than all-electron PySCF's, by up to 0.6 eV, and some metals' were off by as large a share or more. A small shift whose initial- and final-state parts nearly cancel can be off by a larger one. A member with unlike atoms of an element gives the sort that its note names. Unless the quantity names an element, that atom can be of another element from one member to the next, as the one that binds comes first. Outside metals each face has its own zero, its vacuum level, so a change of binding energy between faces includes that of their potentials, and spectra wouldn't show it as it stands. Members can differ in their site and coverage, and their own records have the known errors."], "members": [{"member": "amorphous SiO₂ with 4.1 OH per nm²", "note": "1s of C in tBuCOOH (which has no bond to the surface), bonded to 2 O and C; its own record has a doubt; its sort is unchecked against measurements. Its energy was slow to settle, probably as electrons drifted into a level that the hole pulls down, so every functional's value may include some or all of that transfer.", "HSE06": 294.99, "PBEsol": 294.56}, {"member": "dried amorphous SiO₂, with strained, exposed Si and 1.4 free OH per nm²", "note": "1s of C in tBuCOOH, bonded to 2 O and C; its own record has a doubt; its sort is unchecked against measurements. Its energy was slow to settle, probably as electrons drifted into a level that the hole pulls down, so every functional's value may include some or all of that transfer.", "HSE06": 296.05, "PBEsol": 295.45}]}, {"quantity": "shift from free tBuCOOH's C bonded to 2 O and C, in eV", "methods_and_checks": ["Plane-wave PAW DFT in VASP 6.6.1, as the difference of total energies with and without a core hole, corrected on a surface for the hole's periodic images. Each functional takes the same structure, which r²SCAN+rVV10 in our DFT code relaxed, mostly from a learned potential's proposal. Each element's binding energies are tied to one measured line, so the functionals' agreement on their size shows little, and it's their changes between members that test them. The runs have a frozen core, and on our test molecules r²SCAN's 2p shifts of Al, Si, P and S were on average 6 to 7% larger than all-electron PySCF's, by up to 0.6 eV, and some metals' were off by as large a share or more. A small shift whose initial- and final-state parts nearly cancel can be off by a larger one. A member with unlike atoms of an element gives the sort that its note names. Unless the quantity names an element, that atom can be of another element from one member to the next, as the one that binds comes first. Outside metals each face has its own zero, its vacuum level, so a change of binding energy between faces includes that of their potentials, and spectra wouldn't show it as it stands. Members can differ in their site and coverage, and their own records have the known errors."], "members": [{"member": "amorphous SiO₂ with 4.1 OH per nm²", "note": "1s of C in tBuCOOH (which has no bond to the surface), bonded to 2 O and C; counted from free tBuCOOH's C bonded to 2 O and C; its own record has a doubt; its sort is unchecked against measurements. Its energy was slow to settle, probably as electrons drifted into a level that the hole pulls down, so every functional's value may include some or all of that transfer.", "HSE06": 0.16, "PBEsol": 0.05}, {"member": "dried amorphous SiO₂, with strained, exposed Si and 1.4 free OH per nm²", "note": "1s of C in tBuCOOH, bonded to 2 O and C; counted from free tBuCOOH's C bonded to 2 O and C; its own record has a doubt; its sort is unchecked against measurements. Its energy was slow to settle, probably as electrons drifted into a level that the hole pulls down, so every functional's value may include some or all of that transfer.", "HSE06": 1.22, "PBEsol": 0.94}]}, {"quantity": "shift from free tBuCOOH's O bonded to C, in eV", "methods_and_checks": ["Plane-wave PAW DFT in VASP 6.6.1, as the difference of total energies with and without a core hole, corrected on a surface for the hole's periodic images. Each functional takes the same structure, which r²SCAN+rVV10 in our DFT code relaxed, mostly from a learned potential's proposal. Each element's binding energies are tied to one measured line, so the functionals' agreement on their size shows little, and it's their changes between members that test them. The runs have a frozen core, and on our test molecules r²SCAN's 2p shifts of Al, Si, P and S were on average 6 to 7% larger than all-electron PySCF's, by up to 0.6 eV, and some metals' were off by as large a share or more. A small shift whose initial- and final-state parts nearly cancel can be off by a larger one. A member with unlike atoms of an element gives the sort that its note names. Unless the quantity names an element, that atom can be of another element from one member to the next, as the one that binds comes first. Outside metals each face has its own zero, its vacuum level, so a change of binding energy between faces includes that of their potentials, and spectra wouldn't show it as it stands. Members can differ in their site and coverage, and their own records have the known errors."], "members": [{"member": "amorphous SiO₂ with 4.1 OH per nm²", "note": "1s of O in tBuCOOH (which has no bond to the surface), bonded to C; counted from free tBuCOOH's O bonded to C; its sort is unchecked against measurements", "r²SCAN": 0.27, "HSE06": 0.25, "PBEsol": 0.23}, {"member": "dried amorphous SiO₂, with strained, exposed Si and 1.4 free OH per nm²", "note": "1s of O in tBuCOOH, bonded to C, and to Si of the surface; counted from free tBuCOOH's O bonded to C; its sort is unchecked against measurements", "r²SCAN": 1.9, "HSE06": 1.91, "PBEsol": 1.81}], "agreement": {"margin": 0.1, "all methods": {"on_each_member's_sign": {"agree": 2, "disagree": 0}, "on_each_pair's_order": {"agree": 1, "disagree": 0}}, "HSE06 against r²SCAN": {"on_each_member's_sign": {"agree": 2, "disagree": 0}, "on_each_pair's_order": {"agree": 1, "disagree": 0}, "mean_difference": -0.005, "mean_absolute_difference_as_percent_of_the_mean_size": 1.4, "mean_absolute_difference_in_changes_between_members_as_percent_of_their_mean_size": 1.8}, "PBEsol against r²SCAN": {"on_each_member's_sign": {"agree": 2, "disagree": 0}, "on_each_pair's_order": {"agree": 1, "disagree": 0}, "mean_difference": -0.065, "mean_absolute_difference_as_percent_of_the_mean_size": 6.0, "mean_absolute_difference_in_changes_between_members_as_percent_of_their_mean_size": 3.1}}}, {"quantity": "shift from free tBuCOOH's C bonded to 3 H and C, in eV", "methods_and_checks": ["Plane-wave PAW DFT in VASP 6.6.1, as the difference of total energies with and without a core hole, corrected on a surface for the hole's periodic images. Each functional takes the same structure, which r²SCAN+rVV10 in our DFT code relaxed, mostly from a learned potential's proposal. Each element's binding energies are tied to one measured line, so the functionals' agreement on their size shows little, and it's their changes between members that test them. The runs have a frozen core, and on our test molecules r²SCAN's 2p shifts of Al, Si, P and S were on average 6 to 7% larger than all-electron PySCF's, by up to 0.6 eV, and some metals' were off by as large a share or more. A small shift whose initial- and final-state parts nearly cancel can be off by a larger one. A member with unlike atoms of an element gives the sort that its note names. Unless the quantity names an element, that atom can be of another element from one member to the next, as the one that binds comes first. Outside metals each face has its own zero, its vacuum level, so a change of binding energy between faces includes that of their potentials, and spectra wouldn't show it as it stands. Members can differ in their site and coverage, and their own records have the known errors."], "members": [{"member": "amorphous SiO₂ with 4.1 OH per nm²", "note": "1s of C in tBuCOOH (which has no bond to the surface), bonded to 3 H and C; counted from free tBuCOOH's C bonded to 3 H and C; its sort is unchecked against measurements. Of its like atoms that share a line, only the one with the hole gives the shift. They differ in the gas, so a step to another member can include a change of atom.", "r²SCAN": -0.58, "HSE06": -0.59, "PBEsol": -0.63}, {"member": "dried amorphous SiO₂, with strained, exposed Si and 1.4 free OH per nm²", "note": "1s of C in tBuCOOH, bonded to 3 H and C; counted from free tBuCOOH's C bonded to 3 H and C (the mean of 3 such atoms, at 290.60 eV in r²SCAN, which lie from 290.44 to 290.69); its sort is unchecked against measurements", "r²SCAN": 0.6, "HSE06": 0.62, "PBEsol": 0.54}], "agreement": {"margin": 0.1, "all methods": {"on_each_member's_sign": {"agree": 2, "disagree": 0}, "on_each_pair's_order": {"agree": 1, "disagree": 0}}, "HSE06 against r²SCAN": {"on_each_member's_sign": {"agree": 2, "disagree": 0}, "on_each_pair's_order": {"agree": 1, "disagree": 0}, "mean_difference": 0.005, "mean_absolute_difference_as_percent_of_the_mean_size": 2.5, "mean_absolute_difference_in_changes_between_members_as_percent_of_their_mean_size": 2.5}, "PBEsol against r²SCAN": {"on_each_member's_sign": {"agree": 2, "disagree": 0}, "on_each_pair's_order": {"agree": 1, "disagree": 0}, "mean_difference": -0.055, "mean_absolute_difference_as_percent_of_the_mean_size": 9.3, "mean_absolute_difference_in_changes_between_members_as_percent_of_their_mean_size": 0.8}}}, {"quantity": "shift from free tBuCOOH's C bonded to 4 C, in eV", "methods_and_checks": ["Plane-wave PAW DFT in VASP 6.6.1, as the difference of total energies with and without a core hole, corrected on a surface for the hole's periodic images. Each functional takes the same structure, which r²SCAN+rVV10 in our DFT code relaxed, mostly from a learned potential's proposal. Each element's binding energies are tied to one measured line, so the functionals' agreement on their size shows little, and it's their changes between members that test them. The runs have a frozen core, and on our test molecules r²SCAN's 2p shifts of Al, Si, P and S were on average 6 to 7% larger than all-electron PySCF's, by up to 0.6 eV, and some metals' were off by as large a share or more. A small shift whose initial- and final-state parts nearly cancel can be off by a larger one. A member with unlike atoms of an element gives the sort that its note names. Unless the quantity names an element, that atom can be of another element from one member to the next, as the one that binds comes first. Outside metals each face has its own zero, its vacuum level, so a change of binding energy between faces includes that of their potentials, and spectra wouldn't show it as it stands. Members can differ in their site and coverage, and their own records have the known errors."], "members": [{"member": "amorphous SiO₂ with 4.1 OH per nm²", "note": "1s of C in tBuCOOH (which has no bond to the surface), bonded to 4 C; counted from free tBuCOOH's C bonded to 4 C; its sort is unchecked against measurements", "r²SCAN": -0.33, "HSE06": -0.34, "PBEsol": -0.39}, {"member": "dried amorphous SiO₂, with strained, exposed Si and 1.4 free OH per nm²", "note": "1s of C in tBuCOOH, bonded to 4 C; counted from free tBuCOOH's C bonded to 4 C; its sort is unchecked against measurements", "r²SCAN": 0.74, "HSE06": 0.77, "PBEsol": 0.67}], "agreement": {"margin": 0.1, "all methods": {"on_each_member's_sign": {"agree": 2, "disagree": 0}, "on_each_pair's_order": {"agree": 1, "disagree": 0}}, "HSE06 against r²SCAN": {"on_each_member's_sign": {"agree": 2, "disagree": 0}, "on_each_pair's_order": {"agree": 1, "disagree": 0}, "mean_difference": 0.01, "mean_absolute_difference_as_percent_of_the_mean_size": 3.7, "mean_absolute_difference_in_changes_between_members_as_percent_of_their_mean_size": 3.7}, "PBEsol against r²SCAN": {"on_each_member's_sign": {"agree": 2, "disagree": 0}, "on_each_pair's_order": {"agree": 1, "disagree": 0}, "mean_difference": -0.065, "mean_absolute_difference_as_percent_of_the_mean_size": 12.1, "mean_absolute_difference_in_changes_between_members_as_percent_of_their_mean_size": 0.9}}}]}